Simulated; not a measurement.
{"series": "GaN with n Ca on cation sites and n Hf on cation sites, in a cell of 48 formula units, as a film at 0% strain", "what_changes": "the number n", "about": "These values are gathered from the members' own records, and the series may have further members that aren't given here. A pair of members is compared in the methods that have both. The methods disagree on it if two put it in opposite orders, each by more than any stated margin, and it's otherwise too close to tell if one is within that margin. Signs are counted likewise. A percentage is null where the mean size is within the margin. Agreement between methods doesn't show that they're right.", "quantities": [{"quantity": "the wurtzite phase's gap, in eV", "methods_and_checks": ["DFT, from structures that the learned potential PET-MAD proposed. Each semilocal functional has its own relaxations, and any other method is a single point on those of r²SCAN+rVV10. A film is a bulk cell, strained from its own composition's stress-free wurtzite phase. The gap counts a defect's level. The nearest checks against measurements follow. The HSE06 gap, against AlScN, AlBN, AlYN and ZnMgO films: 12% off on 13 values (mark 10%); the changes are 39% off; 7 of 8 go the right way. This missed our marks."], "members": [{"member": "n = 0 (Ga48N48)", "r²SCAN+rVV10": 2.37, "r²SCAN": 2.36, "PBEsol": 1.89, "LDA": 2.13, "HSE06": 3.26, "G₀W₀@r²SCAN": 3.6}, {"member": "n = 4 (Ga40Ca4Hf4N48)", "r²SCAN+rVV10": 2.06, "r²SCAN": 2.06, "PBEsol": 1.61, "LDA": 1.81, "HSE06": 2.94}, {"member": "n = 8 (Ga32Ca8Hf8N48)", "r²SCAN+rVV10": 1.67, "r²SCAN": 1.67, "PBEsol": 1.27, "LDA": 1.44, "HSE06": 2.46}], "agreement": {"margin": 0.03, "all methods": {"on_each_member's_sign": {"agree": 3, "disagree": 0}, "on_each_pair's_order": {"agree": 3, "disagree": 0}}, "r²SCAN against r²SCAN+rVV10": {"on_each_member's_sign": {"agree": 3, "disagree": 0}, "on_each_pair's_order": {"agree": 3, "disagree": 0}, "mean_difference": -0.00333, "mean_absolute_difference_as_percent_of_the_mean_size": 0.2, "mean_absolute_difference_in_changes_between_members_as_percent_of_their_mean_size": 1.4}, "PBEsol against r²SCAN+rVV10": {"on_each_member's_sign": {"agree": 3, "disagree": 0}, "on_each_pair's_order": {"agree": 3, "disagree": 0}, "mean_difference": -0.443, "mean_absolute_difference_as_percent_of_the_mean_size": 21.8, "mean_absolute_difference_in_changes_between_members_as_percent_of_their_mean_size": 11.4}, "LDA against r²SCAN+rVV10": {"on_each_member's_sign": {"agree": 3, "disagree": 0}, "on_each_pair's_order": {"agree": 3, "disagree": 0}, "mean_difference": -0.24, "mean_absolute_difference_as_percent_of_the_mean_size": 11.8, "mean_absolute_difference_in_changes_between_members_as_percent_of_their_mean_size": 2.9}, "HSE06 against r²SCAN+rVV10": {"on_each_member's_sign": {"agree": 3, "disagree": 0}, "on_each_pair's_order": {"agree": 3, "disagree": 0}, "mean_difference": 0.853, "mean_absolute_difference_as_percent_of_the_mean_size": 42.0, "mean_absolute_difference_in_changes_between_members_as_percent_of_their_mean_size": 14.3}}}, {"quantity": "the barrier to uniform reversal by the layered hexagonal structure, in meV per formula unit", "methods_and_checks": ["DFT, from structures that the learned potential PET-MAD proposed. Each semilocal functional has its own relaxations, and any other method is a single point on those of r²SCAN+rVV10. A film is a bulk cell, strained from its own composition's stress-free wurtzite phase. A barrier is its top over the starting state, so it leaves out the larger climb from any lower structure on the way. Barriers have no measured values. The nearest checks against measurements follow, for r²SCAN+rVV10. The steepest slope of a uniform reversal's energy against its polarisation, in stress-free cells, against alloy films' coercive fields: 4.0 times as large on 9 values (mark 50%). This missed our marks. In clamped AlScN it's 6 times. Films switch by nuclei and moving walls. That slope's relative changes, against those of coercive fields: the changes are 39% off; 12 of 14 go the right way. This met our marks."], "members": [{"member": "n = 0 (Ga48N48)", "r²SCAN+rVV10": 586.3, "r²SCAN": 577.3, "PBEsol": 559.0, "LDA": 587.4, "HSE06": 584.1, "RPA@r²SCAN": 597.7}, {"member": "n = 4 (Ga40Ca4Hf4N48)", "r²SCAN+rVV10": 440.2, "r²SCAN": 437.3, "PBEsol": 415.2, "LDA": 433.1, "HSE06": 446.7}, {"member": "n = 8 (Ga32Ca8Hf8N48)", "r²SCAN+rVV10": 338.3, "r²SCAN": 338.9, "PBEsol": 317.4, "LDA": 319.6, "HSE06": 349.1}], "agreement": {"margin": 2.0, "all methods": {"on_each_member's_sign": {"agree": 3, "disagree": 0}, "on_each_pair's_order": {"agree": 3, "disagree": 0}}, "r²SCAN against r²SCAN+rVV10": {"on_each_member's_sign": {"agree": 3, "disagree": 0}, "on_each_pair's_order": {"agree": 3, "disagree": 0}, "mean_difference": -3.77, "mean_absolute_difference_as_percent_of_the_mean_size": 0.9, "mean_absolute_difference_in_changes_between_members_as_percent_of_their_mean_size": 3.9}, "PBEsol against r²SCAN+rVV10": {"on_each_member's_sign": {"agree": 3, "disagree": 0}, "on_each_pair's_order": {"agree": 3, "disagree": 0}, "mean_difference": -24.4, "mean_absolute_difference_as_percent_of_the_mean_size": 5.4, "mean_absolute_difference_in_changes_between_members_as_percent_of_their_mean_size": 2.6}, "LDA against r²SCAN+rVV10": {"on_each_member's_sign": {"agree": 3, "disagree": 0}, "on_each_pair's_order": {"agree": 3, "disagree": 0}, "mean_difference": -8.23, "mean_absolute_difference_as_percent_of_the_mean_size": 2.0, "mean_absolute_difference_in_changes_between_members_as_percent_of_their_mean_size": 8.0}, "HSE06 against r²SCAN+rVV10": {"on_each_member's_sign": {"agree": 3, "disagree": 0}, "on_each_pair's_order": {"agree": 3, "disagree": 0}, "mean_difference": 5.03, "mean_absolute_difference_as_percent_of_the_mean_size": 1.4, "mean_absolute_difference_in_changes_between_members_as_percent_of_their_mean_size": 5.2}}}, {"quantity": "the barrier on the lowest free path found, in meV per formula unit", "methods_and_checks": ["DFT, from structures that the learned potential PET-MAD proposed. Each semilocal functional has its own relaxations, and any other method is a single point on those of r²SCAN+rVV10. A film is a bulk cell, strained from its own composition's stress-free wurtzite phase. A barrier is its top over the starting state, so it leaves out the larger climb from any lower structure on the way. On a free path the rows of atoms needn't reverse in step, so its barrier depends on the cell's size. The main method is r²SCAN+rVV10. The other methods have only the saddle that is highest in the main one. Barriers have no measured values. The nearest checks against measurements follow, for r²SCAN+rVV10. The steepest slope of a uniform reversal's energy against its polarisation, in stress-free cells, against alloy films' coercive fields: 4.0 times as large on 9 values (mark 50%). This missed our marks. In clamped AlScN it's 6 times. Films switch by nuclei and moving walls. That slope's relative changes, against those of coercive fields: the changes are 39% off; 12 of 14 go the right way. This met our marks."]}, {"quantity": "the polarisation that reverses by the layered hexagonal structure, in μC/cm²", "methods_and_checks": ["DFT, from structures that the learned potential PET-MAD proposed. Each semilocal functional has its own relaxations, and any other method is a single point on those of r²SCAN+rVV10. A film is a bulk cell, strained from its own composition's stress-free wurtzite phase. The nearest checks against measurements follow, for r²SCAN+rVV10. The polarisation, against the remanent one of AlScN, AlBN, AlYN, AlGdN, GaScN and ZnMgO films: 7% off on 15 values (mark 10%); the changes are 37% off; 6 of 6 go the right way. This met our marks."], "members": [{"member": "n = 0 (Ga48N48)", "r²SCAN+rVV10": 134.2, "r²SCAN": 133.6, "PBEsol": 133.6, "LDA": 136.6}, {"member": "n = 4 (Ga40Ca4Hf4N48)", "r²SCAN+rVV10": 123.6, "r²SCAN": 123.2, "PBEsol": 123.4, "LDA": 125.8}, {"member": "n = 8 (Ga32Ca8Hf8N48)", "r²SCAN+rVV10": 114.3, "r²SCAN": 114.2, "PBEsol": 114.4, "LDA": 116.4}], "agreement": {"margin": 0.3, "all methods": {"on_each_member's_sign": {"agree": 3, "disagree": 0}, "on_each_pair's_order": {"agree": 3, "disagree": 0}}, "r²SCAN against r²SCAN+rVV10": {"on_each_member's_sign": {"agree": 3, "disagree": 0}, "on_each_pair's_order": {"agree": 3, "disagree": 0}, "mean_difference": -0.367, "mean_absolute_difference_as_percent_of_the_mean_size": 0.3, "mean_absolute_difference_in_changes_between_members_as_percent_of_their_mean_size": 2.5}, "PBEsol against r²SCAN+rVV10": {"on_each_member's_sign": {"agree": 3, "disagree": 0}, "on_each_pair's_order": {"agree": 3, "disagree": 0}, "mean_difference": -0.233, "mean_absolute_difference_as_percent_of_the_mean_size": 0.2, "mean_absolute_difference_in_changes_between_members_as_percent_of_their_mean_size": 3.5}, "LDA against r²SCAN+rVV10": {"on_each_member's_sign": {"agree": 3, "disagree": 0}, "on_each_pair's_order": {"agree": 3, "disagree": 0}, "mean_difference": 2.23, "mean_absolute_difference_as_percent_of_the_mean_size": 1.8, "mean_absolute_difference_in_changes_between_members_as_percent_of_their_mean_size": 1.5}}}]}